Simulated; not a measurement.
{"material": "A free film of polar orthorhombic (Pca2₁) HfO2 with (011) faces, 8 layers of cations thick, at its crystal's own lattice, with 2 × (OH⁻ added on the polarisation's positive face and H⁺ added on its negative one) in the cell", "series": ["A free film of polar orthorhombic (Pca2₁) HfO2 with (011) faces, 8 layers of cations thick, at its crystal's own lattice. What changes is what cancels the polarisation's bound charge.", "A free film of polar orthorhombic (Pca2₁) HfO2 with (011) faces, 8 layers of cations thick, at its crystal's own lattice, with n × (OH⁻ added on the polarisation's positive face and H⁺ added on its negative one) in the cell. What changes is the number n.", "A free film of a compound in the phase polar orthorhombic (Pca2₁) with (011) faces, 8 layers of cations thick, at its crystal's own lattice, with 2 × (OH⁻ added on the polarisation's positive face and H⁺ added on its negative one) in the cell. What changes is the compound."], "method": "Plane-wave PAW DFT in VASP 6.6.1, with static nuclei and a 600 eV cutoff, on a neutral periodic film of Hf16O34H4 with 14 Å of vacuum and a dipole correction. It was cut from the crystal's r²SCAN+rVV10 structure (indexed on a cell of 5.225, 5.015 and 5.038 Å at 90.0°, 90.0° and 90.0°), with a face of 5.225 × 7.108 Å at 90.0°. Energies are on a 2×1 k-mesh that is shifted off Γ. Levels are on a 2×2 one with Γ, which can miss a band's edge, and so are HSE06's energies, as differences from r²SCAN+rVV10's. One-shot HSE06 is HSE06's energy and levels on r²SCAN+rVV10's orbitals, without self-consistency. There is no vibrational energy, substrate or electrode. The learned potential PET-MAD, with an electrostatic term of ours, relaxed 939 arrangements of a face on 1 cut of the crystal, with the inside held, and then 48 whole films. It also relaxed 4 starts made from the forms that like films take at another thickness or strain, in a smaller cell or in a like compound. With steps from PET-MAD, r²SCAN+rVV10 relaxed 4 structures, and this is the lowest that keeps the phase. The others ended +0.00, +0.01 and -0.48 eV from it. No larger cell was searched, and no other phase unless this film or a like one fell into it. Every atom was free, with no symmetry. The other functionals' values are single points on that structure and on its crystal's. By our own marks, a film keeps its phase if at most a twentieth of its middle layers' bonds break, as few are new, and as vectors they lie within 0.35 Å of the crystal's on average. A bond that moves by over 1.2 Å counts as broken.", "known_errors": ["We have no measured energy for this sort of ending.", "The crystals' ionisation energies in HSE06, one-shot or self-consistent, against 9 from photoemission on oxides and GaN: 7% off on average (our mark is 10%), and 3 are too large in size; the changes between them are 71% off (mark 50%), and 24 of 27 go the right way. This missed our marks.", "A search with twice the effort, from another seed, found a lower form, by over 0.02 J/m², in 3 of 34 films with an ending or moved ions that keep their phase. The largest gain was 0.09 J/m², or 8% of their mean surface energy.", "The records give the forms so found, but a film with no such start may have missed as much.", "With hydrogen on the faces, the levels depend on which of several nearly tied arrangements is lowest. In 33 of our first 94 watered films with several forms, those within 0.1 eV of each other differed by over 0.5 eV in the vacuum's step, and by up to 1.9 eV, or 30% of an ionisation energy.", "In PBEsol, Quantum ESPRESSO's energies for each area differ from VASP's by 1.1% on average, in 82 of our bare films.", "On average over the 348 of our bare HfO2 films that had both, one-shot HSE06 differs from self-consistent HSE06 by 0.3% in the energy for each area, +0.05 eV (+0.6%) in the ionisation energy and +0.13 eV (+2.5%) in the gap.", "Another code, our DFT code, with its own PAW files, puts the polar, antipolar and tetragonal crystals' r²SCAN+rVV10 energies over the monoclinic's within 2.1 meV per cation of VASP's, and within 3.5%."], "doubts": ["Some of these results are doubtful; see the notes after them."], "thickness_at_the_crystal's_density_nm": 1.42, "r²SCAN+rVV10_phase": "Of the 81 bonds that its middle has as cut, it has broken 4, and it has made 2 new. As vectors they lie 0.31 Å from the crystal's. The coordination there is 6.8. So it keeps its phase. It is only metastable, as another film that was found lies 0.48 eV a cell (30 meV per cation) lower in r²SCAN+rVV10, at the same lattice. Of the 81 bonds that that one's middle has as cut, it has broken 17, and it has made 3 new. As vectors they lie 0.57 Å from the crystal's. The coordination there is 6.3. So it has left its phase, as it was cut. Of the compound's crystals that we calculated, each turned and strained to fit, the nearest to its middle is monoclinic (P2₁/c), with the atoms a root-mean-square 0.23 Å off, and the next is non-polar orthorhombic (Pbcn), at 0.35 Å. That is no close fit.", "energies": {"about": "The film's energy over that of its crystal and the gases, for the area of its two faces, so it's their mean. The cell takes up 2 H2O, as free molecules at 0 K.", "excess_energy_J_per_m2": {"r²SCAN+rVV10": 1.29, "r²SCAN": 1.145, "PBEsol": 1.041, "LDA": 1.062, "one-shot HSE06": 1.132, "HSE06": 1.128, "spread_as_percent_of_the_main_value": 19}, "the_compound's_usual_phase": "monoclinic (P2₁/c)", "the_film's_energy_over_that_phase's_crystal_and_the_gases_meV_per_cation": {"r²SCAN+rVV10": 418.6, "r²SCAN": 393.3, "PBEsol": 361.7, "LDA": 356.2, "one-shot HSE06": 399.7, "HSE06": 399.3}, "its_own_crystal's_part_of_that_meV_per_cation": {"r²SCAN+rVV10": 44.8, "r²SCAN": 61.7, "PBEsol": 60.0, "LDA": 48.6, "one-shot HSE06": 71.9, "HSE06": 72.4}, "energy_of_the_change_from_the_bare_film_eV": {"for": "each pair of charges", "r²SCAN+rVV10": -2.007, "r²SCAN": -1.723, "PBEsol": -1.65, "LDA": -2.128, "one-shot HSE06": -1.389, "HSE06": -1.379, "methods_agree_on_the_sign": "yes"}}, "r²SCAN+rVV10_stress": {"about": "The film's stress beyond its crystal's, as the mean of its two faces. It's positive where a face would shrink, and x is along the cell's first axis.", "excess_stress_N_per_m": {"xx": -1.88, "yy": 4.12, "xy": 0.17}}, "r²SCAN+rVV10_polarisation": {"the_crystal's_bound_charge_by_formal_charges": "0.91 e on each face of the cell (39 μC/cm²), positive on the bottom", "opposite_charge_of_the_moved_ions_e": 2}, "levels_eV": {"the_top's_vacuum_over_the_bottom's": {"r²SCAN+rVV10": -0.7, "r²SCAN": -0.71, "PBEsol": -0.66, "LDA": -0.67, "HSE06": -0.75}, "about_the_edges": "Against the vacuum beside each face. The film's own edges are its last filled and first empty levels, wherever in the film they lie. The crystal's edges are those of the bulk, placed by the mean potential at the middle layers' cations, so they leave out surface states and confinement.", "the_film's_own_edges": {"r²SCAN+rVV10": {"top": {"ionisation_energy": 5.41, "electron_affinity": 1.25}, "bottom": {"ionisation_energy": 6.12, "electron_affinity": 1.96}, "gap": 4.16}, "one-shot HSE06": {"top": {"ionisation_energy": 6.12, "electron_affinity": 1.09}, "bottom": {"ionisation_energy": 6.82, "electron_affinity": 1.8}, "gap": 5.03}, "HSE06": {"top": {"ionisation_energy": 5.96, "electron_affinity": 1.12}, "bottom": {"ionisation_energy": 6.71, "electron_affinity": 1.87}, "gap": 4.84}}, "the_crystal's_edges": {"r²SCAN+rVV10": {"top": {"ionisation_energy": 5.43, "electron_affinity": 0.42}, "bottom": {"ionisation_energy": 6.14, "electron_affinity": 1.13}, "gap": 5.01}, "one-shot HSE06": {"top": {"ionisation_energy": 6.19, "electron_affinity": -0.08}, "bottom": {"ionisation_energy": 6.9, "electron_affinity": 0.63}, "gap": 6.27}, "HSE06": {"top": {"ionisation_energy": 6.04, "electron_affinity": -0.13}, "bottom": {"ionisation_energy": 6.8, "electron_affinity": 0.62}, "gap": 6.18}}, "change_in_the_crystal's_ionisation_energy_from_the_bare_film_as_the_faces'_mean": {"r²SCAN+rVV10": -0.56, "one-shot HSE06": -0.57, "HSE06": -0.63, "methods_agree_on_the_sign": "yes"}}, "r²SCAN+rVV10_structure": {"about": "Coordinations are Hoppe's effective ones, with their weighted bond lengths. An anion's charge is Bader's, with its hydrogens'. A face's anions are those down to 1.2 Å under its outer layer of cations.", "space_group_within_0.05_A": "P1", "its_cut_leaves_two_like_faces": false, "the_crystal": {"coordination": 6.8, "bond_A": 2.131, "bader_charge_e": 2.66, "anions": ["4 O on 3 cations at 2.10 Å, -1.32 e", "4 O on 4 cations at 2.17 Å, -1.34 e"]}, "layers_of_cations_from_the_top": {"coordination": [5.1, 6.2, 6.8, 7.0, 6.9, 6.6, 6.5, 5.6], "bond_A": [2.074, 2.119, 2.139, 2.144, 2.14, 2.124, 2.124, 2.088], "bader_charge_e": [2.6, 2.65, 2.66, 2.66, 2.66, 2.65, 2.65, 2.61]}, "spacings_between_them_A": [1.693, 1.795, 1.719, 1.7, 1.694, 1.841, 1.504], "their_changes_from_the_crystal's_percent": [-4.7, 1.0, -3.3, -4.3, -4.7, 3.6, -15.4], "each_face's_anions_and_any_foreign_ones_inside": {"top": ["1 O on 2 cations at 2.03 Å, -1.29 e", "2 O on 3 cations at 2.14 Å, -1.33 e", "2 OH on 2 cations at 2.21 Å, -0.71 e"], "bottom": ["3 O on 3 cations at 2.11 Å, -1.30 e", "2 OH on 2 cations at 2.25 Å, -0.71 e"]}, "cell_A": [[5.225, 0.0, 0.0], [0.0, 7.108, 0.0], [0.0, 0.0, 28.2]], "fractional_positions": {"H": "0.9195 0.9648 0.7515; 0.1055 0.5419 0.7507; 0.4927 0.9846 0.2635; 0.7209 0.7541 0.2485", "O": "0.4491 0.0041 0.7474; 0.2825 0.5273 0.7408; 0.9010 0.8778 0.7257; 0.7398 0.4831 0.7177; 0.1190 0.2326 0.6863; 0.2461 0.7697 0.6653; 0.6371 0.1456 0.6624; 0.7414 0.7356 0.6519; 0.3796 0.4673 0.6279; 0.2568 0.0293 0.6030; 0.8784 0.3880 0.6025; 0.7623 0.9807 0.5887; 0.1035 0.7104 0.5687; 0.6110 0.6081 0.5416; 0.2513 0.2768 0.5394; 0.7452 0.2283 0.5263; 0.4050 0.9300 0.5168; 0.9052 0.8318 0.4828; 0.2488 0.5231 0.4766; 0.7581 0.4714 0.4630; 0.1046 0.1545 0.4584; 0.6058 0.0528 0.4307; 0.2606 0.7696 0.4151; 0.7460 0.7180 0.4010; 0.3834 0.3748 0.3982; 0.8874 0.3195 0.3635; 0.2345 0.0228 0.3536; 0.7404 0.9800 0.3406; 0.1195 0.6344 0.3394; 0.5897 0.5304 0.3144; 0.2362 0.2703 0.2874; 0.3802 0.8824 0.2730; 0.7644 0.2166 0.2724; 0.9017 0.7481 0.2565", "Hf": "0.4640 0.2541 0.7166; 0.5348 0.7484 0.7147; 0.0206 0.5064 0.6586; 0.9737 0.9891 0.6525; 0.4617 0.7612 0.5934; 0.5346 0.2421 0.5904; 0.0384 0.0094 0.5326; 0.9686 0.4897 0.5294; 0.4671 0.2597 0.4715; 0.5377 0.7387 0.4699; 0.0386 0.5108 0.4107; 0.9623 0.9779 0.4105; 0.4678 0.7644 0.3500; 0.5179 0.2443 0.3406; 0.9473 0.4719 0.2927; 0.0251 0.0186 0.2912"}}, "notes_on_the_results": {"doubts": ["By formal charges, the crystal's polarisation and any moved ions leave over 11 μC/cm² on each face. So its energy and stress include those of the field and the changed polarisation throughout it, and aren't its faces' own.", "Any faces with which it leaves its phase are passed over, so its faces needn't be those that it has at other thicknesses.", "The bare film that its change counts from is only metastable, 0.36 J/m² over one that has left the phase, in r²SCAN+rVV10.", "It seems to have split into two opposed polar domains, so no shift is given.", "No barrier towards the lower film was calculated, so this one may only rest on a shoulder on the way there."]}, "run_times": ["a crystal's r²SCAN+rVV10 relaxation in VASP, with steps from PET-MAD, 6 runs (12 atoms): 264 to 519 s each on 8 vCPUs (AMD EPYC).", "a search of the faces with the learned potential PET-MAD, 5 runs (48 to 54 atoms): 299 to 616 s each on 16 vCPUs (AMD EPYC, Intel Xeon).", "a film's r²SCAN+rVV10 relaxation in VASP, with steps from PET-MAD, 11 runs (48 to 54 atoms): 520 to 2,194 s each on 16 vCPUs (AMD EPYC, Intel Xeon).", "relaxations with the learned potential PET-MAD, 3 runs (48 to 54 atoms): 33 to 75 s each on 8 vCPUs (AMD EPYC, Intel Xeon).", "a film's single points in VASP, in r²SCAN+rVV10, r²SCAN, PBEsol and the LDA, with Bader's charges by critic2, 2 runs (48 to 54 atoms): 600 to 646 s each on 16 vCPUs (Intel Xeon).", "a film's one-shot HSE06 single point in VASP, after one in r²SCAN+rVV10, 2 runs (48 to 54 atoms): 608 to 626 s each on 16 vCPUs (Intel Xeon).", "a film's HSE06 single point in VASP, after one in r²SCAN+rVV10, 2 runs (48 to 54 atoms): 4,070 to 4,595 s each on 32 vCPUs (AMD EPYC, Intel Xeon).", "a crystal's single points in VASP, in r²SCAN+rVV10, r²SCAN, PBEsol and the LDA, with Bader's charges by critic2, 2 runs (12 atoms): 138 to 257 s each on 8 vCPUs (AMD EPYC, Intel Xeon).", "a crystal's one-shot HSE06 single point in VASP, after one in r²SCAN+rVV10, 3 runs (12 atoms): 124 to 135 s each on 8 vCPUs (AMD EPYC, Intel Xeon).", "a crystal's HSE06 single point in VASP, after one in r²SCAN+rVV10, 3 runs (12 atoms): 583 to 711 s each on 32 vCPUs (AMD EPYC).", "a crystal's r²SCAN+rVV10 relaxation in VASP, with steps from PET-MAD, 3 runs (12 to 24 atoms): 415 to 482 s each on 16 vCPUs (AMD EPYC).", "a crystal's single points in VASP, in r²SCAN+rVV10, r²SCAN, PBEsol and the LDA, with Bader's charges by critic2 (12 atoms): 176 s on 16 vCPUs (AMD EPYC).", "a molecule's r²SCAN+rVV10 relaxation in VASP, and its single points in the other functionals (3 atoms): 457 s on 16 vCPUs (AMD EPYC)."]}